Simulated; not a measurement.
{"series": "Core levels after adsorption of Hf(NMe2)4 on metals with adsorbed O", "what_changes": "the metal, with its usual cover of O", "about": "These values are gathered from the members' own records, and the series may have further members that aren't given here. A pair of members is compared in the methods that have both. The methods disagree on it if two put it in opposite orders, each by more than any stated margin, and it's otherwise too close to tell if one is within that margin. Signs are counted likewise. A percentage is null where the mean size is within the margin. Agreement between methods doesn't show that they're right.", "quantities": [{"quantity": "Hf 4f7/2 binding energy from the Fermi level, in eV", "methods_and_checks": ["Plane-wave PAW DFT in VASP 6.6.1, as the difference of total energies with and without a core hole, corrected on a surface for the hole's periodic images. Each functional takes the same structure, which r²SCAN+rVV10 in our DFT code relaxed, mostly from a learned potential's proposal. Each element's binding energies are tied to one measured line, so the functionals' agreement on their size shows little, and it's their changes between members that test them. The runs have a frozen core, and on our test molecules r²SCAN's 2p shifts of Al, Si, P and S were on average 6 to 7% larger than all-electron PySCF's, by up to 0.6 eV, and some metals' were off by as large a share or more. A small shift whose initial- and final-state parts nearly cancel can be off by a larger one. A member with unlike atoms of an element gives the sort that its note names. Unless the quantity names an element, that atom can be of another element from one member to the next, as the one that binds comes first. Outside metals each face has its own zero, its vacuum level, so a change of binding energy between faces includes that of their potentials, and spectra wouldn't show it as it stands. Members can differ in their site and coverage, and their own records have the known errors."], "members": [{"member": "Mo(110), with half a layer of O in threefold hollows (2×1)", "note": "4f7/2 of Hf in Hf(NMe2)4, bonded to 4 N, and to 2 O of the surface; its own record has a doubt; its sort is unchecked against measurements", "r²SCAN": 15.92, "RPBE": 15.76, "PBEsol": 15.58}, {"member": "Ru(0001), with a quarter layer of O in hcp hollows (2×2)", "note": "4f7/2 of Hf in Hf(NMe2)4, bonded to 4 N, and to O of the surface; its sort is unchecked against measurements", "r²SCAN": 15.3, "RPBE": 15.19, "PBEsol": 15.02}, {"member": "Ir(111), with a quarter layer of O in fcc hollows (2×2)", "note": "4f7/2 of Hf in Hf(NMe2)4, bonded to 4 N, and to O and Ir of the surface; its sort is unchecked against measurements", "r²SCAN": 15.22, "RPBE": 15.15, "PBEsol": 14.99}], "agreement": {"margin": 0.1, "all methods": {"on_each_member's_sign": {"agree": 3, "disagree": 0}, "on_each_pair's_order": {"agree": 2, "disagree": 0, "too_close_to_tell": 1}}, "RPBE against r²SCAN": {"on_each_member's_sign": {"agree": 3, "disagree": 0}, "on_each_pair's_order": {"agree": 2, "disagree": 0, "too_close_to_tell": 1}, "mean_difference": -0.113, "mean_absolute_difference_as_percent_of_the_mean_size": 0.7, "mean_absolute_difference_in_changes_between_members_as_percent_of_their_mean_size": 12.9}, "PBEsol against r²SCAN": {"on_each_member's_sign": {"agree": 3, "disagree": 0}, "on_each_pair's_order": {"agree": 2, "disagree": 0, "too_close_to_tell": 1}, "mean_difference": -0.283, "mean_absolute_difference_as_percent_of_the_mean_size": 1.8, "mean_absolute_difference_in_changes_between_members_as_percent_of_their_mean_size": 15.7}}}, {"quantity": "shift from free Hf(NMe2)4's Hf bonded to 4 N, in eV", "methods_and_checks": ["Plane-wave PAW DFT in VASP 6.6.1, as the difference of total energies with and without a core hole, corrected on a surface for the hole's periodic images. Each functional takes the same structure, which r²SCAN+rVV10 in our DFT code relaxed, mostly from a learned potential's proposal. Each element's binding energies are tied to one measured line, so the functionals' agreement on their size shows little, and it's their changes between members that test them. The runs have a frozen core, and on our test molecules r²SCAN's 2p shifts of Al, Si, P and S were on average 6 to 7% larger than all-electron PySCF's, by up to 0.6 eV, and some metals' were off by as large a share or more. A small shift whose initial- and final-state parts nearly cancel can be off by a larger one. A member with unlike atoms of an element gives the sort that its note names. Unless the quantity names an element, that atom can be of another element from one member to the next, as the one that binds comes first. Outside metals each face has its own zero, its vacuum level, so a change of binding energy between faces includes that of their potentials, and spectra wouldn't show it as it stands. Members can differ in their site and coverage, and their own records have the known errors."], "members": [{"member": "Mo(110), with half a layer of O in threefold hollows (2×1)", "note": "4f7/2 of Hf in Hf(NMe2)4, bonded to 4 N, and to 2 O of the surface; counted from free Hf(NMe2)4's Hf bonded to 4 N; its own record has a doubt; its sort is unchecked against measurements", "r²SCAN": 0.82, "RPBE": 0.65, "PBEsol": 0.81}, {"member": "Ru(0001), with a quarter layer of O in hcp hollows (2×2)", "note": "4f7/2 of Hf in Hf(NMe2)4, bonded to 4 N, and to O of the surface; counted from free Hf(NMe2)4's Hf bonded to 4 N; its sort is unchecked against measurements", "r²SCAN": 0.32, "RPBE": 0.21, "PBEsol": 0.41}, {"member": "Ir(111), with a quarter layer of O in fcc hollows (2×2)", "note": "4f7/2 of Hf in Hf(NMe2)4, bonded to 4 N, and to O and Ir of the surface; counted from free Hf(NMe2)4's Hf bonded to 4 N; its sort is unchecked against measurements", "r²SCAN": 0.74, "RPBE": 0.61, "PBEsol": 0.81}], "agreement": {"margin": 0.1, "all methods": {"on_each_member's_sign": {"agree": 3, "disagree": 0}, "on_each_pair's_order": {"agree": 2, "disagree": 0, "too_close_to_tell": 1}}, "RPBE against r²SCAN": {"on_each_member's_sign": {"agree": 3, "disagree": 0}, "on_each_pair's_order": {"agree": 2, "disagree": 0, "too_close_to_tell": 1}, "mean_difference": -0.137, "mean_absolute_difference_as_percent_of_the_mean_size": 21.8, "mean_absolute_difference_in_changes_between_members_as_percent_of_their_mean_size": 12.0}, "PBEsol against r²SCAN": {"on_each_member's_sign": {"agree": 3, "disagree": 0}, "on_each_pair's_order": {"agree": 2, "disagree": 0, "too_close_to_tell": 1}, "mean_difference": 0.05, "mean_absolute_difference_as_percent_of_the_mean_size": 9.0, "mean_absolute_difference_in_changes_between_members_as_percent_of_their_mean_size": 20.0}}}, {"quantity": "N 1s binding energy from the Fermi level, in eV", "methods_and_checks": ["Plane-wave PAW DFT in VASP 6.6.1, as the difference of total energies with and without a core hole, corrected on a surface for the hole's periodic images. Each functional takes the same structure, which r²SCAN+rVV10 in our DFT code relaxed, mostly from a learned potential's proposal. Each element's binding energies are tied to one measured line, so the functionals' agreement on their size shows little, and it's their changes between members that test them. The runs have a frozen core, and on our test molecules r²SCAN's 2p shifts of Al, Si, P and S were on average 6 to 7% larger than all-electron PySCF's, by up to 0.6 eV, and some metals' were off by as large a share or more. A small shift whose initial- and final-state parts nearly cancel can be off by a larger one. A member with unlike atoms of an element gives the sort that its note names. Unless the quantity names an element, that atom can be of another element from one member to the next, as the one that binds comes first. Outside metals each face has its own zero, its vacuum level, so a change of binding energy between faces includes that of their potentials, and spectra wouldn't show it as it stands. Members can differ in their site and coverage, and their own records have the known errors."], "members": [{"member": "Mo(110), with half a layer of O in threefold hollows (2×1)", "note": "1s of N in Hf(NMe2)4, bonded to 2 C and Hf, and to 2 Mo of the surface; its own record has a doubt; its sort is unchecked against measurements", "r²SCAN": 398.41, "RPBE": 398.46, "PBEsol": 398.62}, {"member": "Ru(0001), with a quarter layer of O in hcp hollows (2×2)", "note": "1s of N in Hf(NMe2)4, bonded to 2 C and Hf, and to Ru of the surface; its sort is unchecked against measurements", "r²SCAN": 397.57, "RPBE": 397.66, "PBEsol": 397.81}, {"member": "Ir(111), with a quarter layer of O in fcc hollows (2×2)", "note": "1s of N in Hf(NMe2)4, bonded to 2 C and Hf, and to Ir of the surface; its sort is unchecked against measurements", "r²SCAN": 397.75, "RPBE": 397.87, "PBEsol": 398.04}], "agreement": {"margin": 0.1, "all methods": {"on_each_member's_sign": {"agree": 3, "disagree": 0}, "on_each_pair's_order": {"agree": 3, "disagree": 0}}, "RPBE against r²SCAN": {"on_each_member's_sign": {"agree": 3, "disagree": 0}, "on_each_pair's_order": {"agree": 3, "disagree": 0}, "mean_difference": 0.0867, "mean_absolute_difference_as_percent_of_the_mean_size": 0.0, "mean_absolute_difference_in_changes_between_members_as_percent_of_their_mean_size": 8.3}, "PBEsol against r²SCAN": {"on_each_member's_sign": {"agree": 3, "disagree": 0}, "on_each_pair's_order": {"agree": 3, "disagree": 0}, "mean_difference": 0.247, "mean_absolute_difference_as_percent_of_the_mean_size": 0.1, "mean_absolute_difference_in_changes_between_members_as_percent_of_their_mean_size": 9.5}}}, {"quantity": "shift from free Hf(NMe2)4's N bonded to 2 C and Hf, in eV", "methods_and_checks": ["Plane-wave PAW DFT in VASP 6.6.1, as the difference of total energies with and without a core hole, corrected on a surface for the hole's periodic images. Each functional takes the same structure, which r²SCAN+rVV10 in our DFT code relaxed, mostly from a learned potential's proposal. Each element's binding energies are tied to one measured line, so the functionals' agreement on their size shows little, and it's their changes between members that test them. The runs have a frozen core, and on our test molecules r²SCAN's 2p shifts of Al, Si, P and S were on average 6 to 7% larger than all-electron PySCF's, by up to 0.6 eV, and some metals' were off by as large a share or more. A small shift whose initial- and final-state parts nearly cancel can be off by a larger one. A member with unlike atoms of an element gives the sort that its note names. Unless the quantity names an element, that atom can be of another element from one member to the next, as the one that binds comes first. Outside metals each face has its own zero, its vacuum level, so a change of binding energy between faces includes that of their potentials, and spectra wouldn't show it as it stands. Members can differ in their site and coverage, and their own records have the known errors."], "members": [{"member": "Mo(110), with half a layer of O in threefold hollows (2×1)", "note": "1s of N in Hf(NMe2)4, bonded to 2 C and Hf, and to 2 Mo of the surface; counted from free Hf(NMe2)4's N bonded to 2 C and Hf; its own record has a doubt; its sort is unchecked against measurements", "r²SCAN": 0.55, "RPBE": 0.46, "PBEsol": 0.64}, {"member": "Ru(0001), with a quarter layer of O in hcp hollows (2×2)", "note": "1s of N in Hf(NMe2)4, bonded to 2 C and Hf, and to Ru of the surface; counted from free Hf(NMe2)4's N bonded to 2 C and Hf; its sort is unchecked against measurements", "r²SCAN": -0.18, "RPBE": -0.22, "PBEsol": -0.01}, {"member": "Ir(111), with a quarter layer of O in fcc hollows (2×2)", "note": "1s of N in Hf(NMe2)4, bonded to 2 C and Hf, and to Ir of the surface; counted from free Hf(NMe2)4's N bonded to 2 C and Hf; its sort is unchecked against measurements", "r²SCAN": 0.51, "RPBE": 0.44, "PBEsol": 0.64}], "agreement": {"margin": 0.1, "all methods": {"on_each_member's_sign": {"agree": 2, "disagree": 0, "too_close_to_tell": 1}, "on_each_pair's_order": {"agree": 2, "disagree": 0, "too_close_to_tell": 1}}, "RPBE against r²SCAN": {"on_each_member's_sign": {"agree": 3, "disagree": 0}, "on_each_pair's_order": {"agree": 2, "disagree": 0, "too_close_to_tell": 1}, "mean_difference": -0.0667, "mean_absolute_difference_as_percent_of_the_mean_size": 16.1, "mean_absolute_difference_in_changes_between_members_as_percent_of_their_mean_size": 6.8}, "PBEsol against r²SCAN": {"on_each_member's_sign": {"agree": 2, "disagree": 0, "too_close_to_tell": 1}, "on_each_pair's_order": {"agree": 2, "disagree": 0, "too_close_to_tell": 1}, "mean_difference": 0.13, "mean_absolute_difference_as_percent_of_the_mean_size": 31.5, "mean_absolute_difference_in_changes_between_members_as_percent_of_their_mean_size": 11.0}}}, {"quantity": "C 1s binding energy from the Fermi level, in eV", "methods_and_checks": ["Plane-wave PAW DFT in VASP 6.6.1, as the difference of total energies with and without a core hole, corrected on a surface for the hole's periodic images. Each functional takes the same structure, which r²SCAN+rVV10 in our DFT code relaxed, mostly from a learned potential's proposal. Each element's binding energies are tied to one measured line, so the functionals' agreement on their size shows little, and it's their changes between members that test them. The runs have a frozen core, and on our test molecules r²SCAN's 2p shifts of Al, Si, P and S were on average 6 to 7% larger than all-electron PySCF's, by up to 0.6 eV, and some metals' were off by as large a share or more. A small shift whose initial- and final-state parts nearly cancel can be off by a larger one. A member with unlike atoms of an element gives the sort that its note names. Unless the quantity names an element, that atom can be of another element from one member to the next, as the one that binds comes first. Outside metals each face has its own zero, its vacuum level, so a change of binding energy between faces includes that of their potentials, and spectra wouldn't show it as it stands. Members can differ in their site and coverage, and their own records have the known errors."], "members": [{"member": "Mo(110), with half a layer of O in threefold hollows (2×1)", "note": "1s of C in Hf(NMe2)4, bonded to 3 H and N; its own record has a doubt; its sort is unchecked against measurements. With a hole in every cell the work function is under 2 eV, so the species probably draws too many electrons.", "r²SCAN": 286.19, "RPBE": 286.16, "PBEsol": 286.12}, {"member": "Ru(0001), with a quarter layer of O in hcp hollows (2×2)", "note": "1s of C in Hf(NMe2)4, bonded to 3 H and N; its sort is unchecked against measurements", "r²SCAN": 284.98, "RPBE": 285.0, "PBEsol": 284.91}, {"member": "Ir(111), with a quarter layer of O in fcc hollows (2×2)", "note": "1s of C in Hf(NMe2)4, bonded to 3 H and N; its sort is unchecked against measurements", "r²SCAN": 284.37, "RPBE": 284.45, "PBEsol": 284.41}], "agreement": {"margin": 0.1, "all methods": {"on_each_member's_sign": {"agree": 3, "disagree": 0}, "on_each_pair's_order": {"agree": 3, "disagree": 0}}, "RPBE against r²SCAN": {"on_each_member's_sign": {"agree": 3, "disagree": 0}, "on_each_pair's_order": {"agree": 3, "disagree": 0}, "mean_difference": 0.0233, "mean_absolute_difference_as_percent_of_the_mean_size": 0.0, "mean_absolute_difference_in_changes_between_members_as_percent_of_their_mean_size": 6.0}, "PBEsol against r²SCAN": {"on_each_member's_sign": {"agree": 3, "disagree": 0}, "on_each_pair's_order": {"agree": 3, "disagree": 0}, "mean_difference": -0.0333, "mean_absolute_difference_as_percent_of_the_mean_size": 0.0, "mean_absolute_difference_in_changes_between_members_as_percent_of_their_mean_size": 6.0}}}, {"quantity": "shift from free Hf(NMe2)4's C bonded to 3 H and N, in eV", "methods_and_checks": ["Plane-wave PAW DFT in VASP 6.6.1, as the difference of total energies with and without a core hole, corrected on a surface for the hole's periodic images. Each functional takes the same structure, which r²SCAN+rVV10 in our DFT code relaxed, mostly from a learned potential's proposal. Each element's binding energies are tied to one measured line, so the functionals' agreement on their size shows little, and it's their changes between members that test them. The runs have a frozen core, and on our test molecules r²SCAN's 2p shifts of Al, Si, P and S were on average 6 to 7% larger than all-electron PySCF's, by up to 0.6 eV, and some metals' were off by as large a share or more. A small shift whose initial- and final-state parts nearly cancel can be off by a larger one. A member with unlike atoms of an element gives the sort that its note names. Unless the quantity names an element, that atom can be of another element from one member to the next, as the one that binds comes first. Outside metals each face has its own zero, its vacuum level, so a change of binding energy between faces includes that of their potentials, and spectra wouldn't show it as it stands. Members can differ in their site and coverage, and their own records have the known errors."], "members": [{"member": "Mo(110), with half a layer of O in threefold hollows (2×1)", "note": "1s of C in Hf(NMe2)4, bonded to 3 H and N; counted from free Hf(NMe2)4's C bonded to 3 H and N (the mean of 8 such atoms, at 290.92 eV in r²SCAN, which lie from 290.85 to 290.98); its own record has a doubt; its sort is unchecked against measurements. With a hole in every cell the work function is under 2 eV, so the species probably draws too many electrons.", "r²SCAN": 0.37, "RPBE": 0.22, "PBEsol": 0.39}, {"member": "Ru(0001), with a quarter layer of O in hcp hollows (2×2)", "note": "1s of C in Hf(NMe2)4, bonded to 3 H and N; counted from free Hf(NMe2)4's C bonded to 3 H and N (the mean of 8 such atoms, at 290.92 eV in r²SCAN, which lie from 290.85 to 290.98); its sort is unchecked against measurements", "r²SCAN": -0.73, "RPBE": -0.83, "PBEsol": -0.67}, {"member": "Ir(111), with a quarter layer of O in fcc hollows (2×2)", "note": "1s of C in Hf(NMe2)4, bonded to 3 H and N; counted from free Hf(NMe2)4's C bonded to 3 H and N (the mean of 8 such atoms, at 290.92 eV in r²SCAN, which lie from 290.85 to 290.98); its sort is unchecked against measurements", "r²SCAN": -0.84, "RPBE": -0.92, "PBEsol": -0.74}], "agreement": {"margin": 0.1, "all methods": {"on_each_member's_sign": {"agree": 3, "disagree": 0}, "on_each_pair's_order": {"agree": 2, "disagree": 0, "too_close_to_tell": 1}}, "RPBE against r²SCAN": {"on_each_member's_sign": {"agree": 3, "disagree": 0}, "on_each_pair's_order": {"agree": 2, "disagree": 0, "too_close_to_tell": 1}, "mean_difference": -0.11, "mean_absolute_difference_as_percent_of_the_mean_size": 17.0, "mean_absolute_difference_in_changes_between_members_as_percent_of_their_mean_size": 5.8}, "PBEsol against r²SCAN": {"on_each_member's_sign": {"agree": 3, "disagree": 0}, "on_each_pair's_order": {"agree": 2, "disagree": 0, "too_close_to_tell": 1}, "mean_difference": 0.06, "mean_absolute_difference_as_percent_of_the_mean_size": 9.3, "mean_absolute_difference_in_changes_between_members_as_percent_of_their_mean_size": 6.6}}}, {"quantity": "shift from the substrate's own line, of a surface atom that the species has changed, in eV", "methods_and_checks": ["Plane-wave PAW DFT in VASP 6.6.1, as the difference of total energies with and without a core hole, corrected on a surface for the hole's periodic images. Each functional takes the same structure, which r²SCAN+rVV10 in our DFT code relaxed, mostly from a learned potential's proposal. Each element's binding energies are tied to one measured line, so the functionals' agreement on their size shows little, and it's their changes between members that test them. The runs have a frozen core, and on our test molecules r²SCAN's 2p shifts of Al, Si, P and S were on average 6 to 7% larger than all-electron PySCF's, by up to 0.6 eV, and some metals' were off by as large a share or more. A small shift whose initial- and final-state parts nearly cancel can be off by a larger one. A member with unlike atoms of an element gives the sort that its note names. Unless the quantity names an element, that atom can be of another element from one member to the next, as the one that binds comes first. Outside metals each face has its own zero, its vacuum level, so a change of binding energy between faces includes that of their potentials, and spectra wouldn't show it as it stands. Members can differ in their site and coverage, and their own records have the known errors."], "members": [{"member": "Mo(110), with half a layer of O in threefold hollows (2×1)", "note": "3d5/2 of surface Mo bonded to O and 10 Mo, and to N of the species; its own record has a doubt; its sort is unchecked against measurements", "r²SCAN": 0.2, "RPBE": 0.15, "PBEsol": 0.16}, {"member": "Ru(0001), with a quarter layer of O in hcp hollows (2×2)", "note": "3d5/2 of surface Ru bonded to 9 Ru, and to N of the species; its sort is unchecked against measurements", "r²SCAN": -0.33, "RPBE": -0.3, "PBEsol": -0.27}, {"member": "Ir(111), with a quarter layer of O in fcc hollows (2×2)", "note": "4f7/2 of surface Ir bonded to 9 Ir, and to N of the species; its sort is unchecked against measurements", "r²SCAN": -0.35, "RPBE": -0.35, "PBEsol": -0.33}], "agreement": {"margin": 0.1, "all methods": {"on_each_member's_sign": {"agree": 3, "disagree": 0}, "on_each_pair's_order": {"agree": 2, "disagree": 0, "too_close_to_tell": 1}}, "RPBE against r²SCAN": {"on_each_member's_sign": {"agree": 3, "disagree": 0}, "on_each_pair's_order": {"agree": 2, "disagree": 0, "too_close_to_tell": 1}, "mean_difference": -0.00667, "mean_absolute_difference_as_percent_of_the_mean_size": 9.1, "mean_absolute_difference_in_changes_between_members_as_percent_of_their_mean_size": 14.5}, "PBEsol against r²SCAN": {"on_each_member's_sign": {"agree": 3, "disagree": 0}, "on_each_pair's_order": {"agree": 2, "disagree": 0, "too_close_to_tell": 1}, "mean_difference": 0.0133, "mean_absolute_difference_as_percent_of_the_mean_size": 13.6, "mean_absolute_difference_in_changes_between_members_as_percent_of_their_mean_size": 18.2}}}]}